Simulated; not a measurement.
{"material": "amorphous SiO₂/largely crystalline HfO₂ with an oxide layer of 50% P and 50% W", "family": "dipole layers between amorphous silica and largely crystalline hafnia", "design": {"dopant": "W", "codopant": "P", "share": 50}, "added_cations_1e14_per_cm2": {"P": 3.63, "W": 3.63}, "method": "Learned potentials made this structure. NEP89 quenched the two films, and PET-MAD relaxed them, and then, with every mass set to 25 u, melted the middle of the stack at 5000 K, held it at 3200 K for 4.5 ps, cooled it to 1400 K in 9 ps and then to 100 K, and relaxed it. r²SCAN at 500 eV (PAW, Γ point, dipole correction) then relaxed it for up to 12 steps, towards 0.12 eV/Å. Atoms tagged 0 stayed where the potentials put them, and those tagged 2 moved as one body. The undoped stacks' and crystalline oxides' values were calculated beforehand in the DFT code, with the same PAW files. A threshold shift is the vacuum step of a blank, which is the same stack with a layer of HfO₂, less this stack's. In trials with P alone, no chain of bonds joined the silica to the hafnia in 3 of 16 cells. The shift of such a cell is that of two separate faces with the oxide between them, and not of a bonded gate stack.", "check_against_measurements": "This method missed its check: for six elements, differences between mean shifts were 0.32 V off, where 0.25 was allowed and predicting no change gives 0.44. That supports a large change's direction, and not its size. The other quantities are unchecked. No measured shift was compared for P. No measured shift was compared for W.", "limits": "There is no silicon channel, gate metal or fixed charge, and the layer was put at the interface by hand. The potentials have no explicit long-range electrostatics. PET-MAD's energies favour large dipoles more than r²SCAN's do, so it probably exaggerates differences between layers. The slab's free faces can set its gap. The melt's height is fixed by an assumed volume for each oxide, which the added thickness mostly repeats.", "note": "This is one small glass. Its step scatters from glass to glass by 0.6 to 1.2 V, depending on the layer, so only the mean of many is a prediction. A state's shares are as the DFT code divides it among the atoms, and another division would give other shares.", "zero_of_the_shifts": "The blank only adds HfO₂ to HfO₂, which should shift nothing, yet its vacuum step lies 0.26 ± 0.05 V from that of the stack with no layer, for an unknown cause. So the zero of these shifts is unsure by about that much, and those from the blank were mostly more negative than the measured ones.", "threshold_shift_of_all_cells_V": {"mean": -0.335, "standard_error": 0.097, "cells": 124, "mean_from_the_stack_with_no_layer": -0.058}, "r2SCAN": {"vacuum_step_hafnia_less_silica_eV": -0.703, "slab_gap_eV": 1.928, "highest_filled_state_shares": {"O": 0.93, "Si": 0.0, "Hf": 0.07, "P": 0.0, "W": 0.0}, "lowest_empty_state_shares": {"O": 0.4, "Si": 0.02, "Hf": 0.02, "P": 0.0, "W": 0.55}, "threshold_shift_V": -1.296, "largest_force_left_eV_per_angstrom": 0.103, "dopants": {"P": {"effective_coordination_number": 3.96, "oxygen_bond_angstrom": 1.54, "share_of_its_oxygens_on_Si": 0.0, "share_of_its_oxygens_on_Hf": 1.0}, "W": {"effective_coordination_number": 4.23, "oxygen_bond_angstrom": 1.812, "share_of_its_oxygens_on_Si": 0.41, "share_of_its_oxygens_on_Hf": 0.29}}, "Si_O_Si_bridges": 44, "oxygens_on_one_Si": 8, "O_O_bonds": 0}, "HSE06_on_that_structure": {"vacuum_step_hafnia_less_silica_eV": -0.737, "slab_gap_eV": 2.97}, "structure_from_the_learned_potentials": {"cell_angstrom": [10.5, 10.5, 31.0], "elements": "O O O O Si O O Si O O O Si O O Si O O Si O O O O O O O O O O Si O Si O Si O O Si O Si O O O O Si O Si O O Si O O Si Si Si O O Si O O O O O Si Si O Si Si O Si Si Si O O O O O O O O O O O Hf Hf O Hf Hf O O O O O O O O O O O O O Hf O Hf O Hf O O O Hf O O O O Hf O O O O O Hf O Hf O Hf Hf Hf Hf Hf Hf Hf Hf O O O Hf Hf O O Hf O O O Hf O Hf P W O P O O O O O O O O O O O W O P O O O W O P O O W O O O", "tags": "101111010100111100110011010010011000100010010101010101110000000101001001112111112221212111222121222222121211122211112212112111112122122222221112111111111111111111111111111111", "positions_angstrom": [[1.254, 1.776, 10.263], [8.316, 8.392, 5.661], [5.514, 6.24, 13.836], [1.295, 0.274, 12.519], [0.502, 1.445, 11.69], [7.465, 4.732, 11.759], [6.318, 6.711, 5.483], [4.789, 3.46, 10.178], [1.421, 1.264, 5.737], [6.054, 0.502, 10.665], [6.534, 1.057, 6.162], [5.37, 5.598, 6.175], [3.826, 9.857, 10.348], [4.191, 4.8, 9.55], [8.977, 9.721, 11.46], [0.384, 2.803, 12.52], [9.181, 1.003, 5.803], [1.27, 0.757, 9.034], [7.748, 10.124, 12.472], [7.549, 2.209, 11.934], [0.269, 9.429, 5.938], [5.67, 9.144, 5.97], [10.068, 8.775, 12.168], [3.202, 7.44, 9.356], [2.613, 5.385, 7.778], [7.68, 7.169, 12.35], [7.86, 4.992, 8.339], [8.038, 2.604, 7.52], [6.073, 7.057, 12.555], [3.978, 0.631, 5.938], [2.709, 4.539, 6.394], [9.259, 6.109, 10.385], [2.632, 8.77, 10.17], [3.137, 3.019, 6.691], [5.168, 0.045, 8.235], [8.206, 8.943, 8.562], [1.401, 9.661, 9.534], [0.126, 0.5, 6.32], [1.202, 4.577, 5.801], [2.591, 0.856, 8.107], [4.574, 3.604, 11.798], [9.595, 8.329, 7.983], [6.825, 8.054, 6.244], [5.452, 8.596, 12.779], [2.78, 1.459, 6.606], [4.164, 2.031, 9.757], [8.992, 4.563, 5.999], [8.588, 5.895, 11.863], [10.44, 6.802, 6.009], [6.37, 3.306, 9.867], [10.389, 5.257, 6.482], [1.089, 9.15, 12.669], [3.793, 6.082, 8.618], [9.66, 0.659, 11.126], [9.055, 3.556, 10.066], [6.762, 0.834, 12.052], [3.939, 5.173, 5.506], [8.042, 10.459, 7.996], [7.034, 8.044, 7.873], [0.086, 0.824, 7.933], [4.993, 6.322, 7.575], [9.786, 8.22, 6.368], [7.77, 4.099, 6.989], [8.295, 9.017, 10.165], [9.235, 4.966, 9.208], [4.744, 0.507, 9.706], [6.305, 4.276, 6.331], [5.329, 0.082, 6.612], [7.634, 3.401, 10.859], [7.97, 1.132, 6.884], [10.423, 5.112, 8.116], [2.139, 8.385, 11.675], [5.356, 4.924, 19.477], [7.002, 3.546, 21.467], [5.703, 7.012, 25.463], [1.614, 6.166, 20.962], [5.215, 10.167, 17.452], [6.123, 2.413, 18.029], [9.341, 6.064, 18.168], [4.283, 9.285, 19.655], [8.465, 1.761, 23.701], [1.745, 8.758, 25.089], [4.332, 0.009, 23.99], [4.501, 3.579, 21.918], [9.579, 3.511, 23.99], [10.092, 4.133, 17.605], [5.743, 5.255, 23.507], [8.419, 7.832, 16.537], [5.787, 7.979, 18.17], [3.318, 8.476, 17.493], [8.145, 7.007, 25.515], [2.893, 0.008, 25.514], [3.216, 5.259, 23.702], [9.508, 0.027, 21.707], [0.452, 7.01, 25.461], [1.504, 1.904, 21.023], [5.703, 3.508, 25.465], [0.495, 8.757, 23.504], [2.893, 3.508, 25.517], [1.744, 5.258, 25.089], [8.144, 0.008, 25.514], [6.997, 8.757, 25.091], [3.738, 9.619, 14.9], [1.745, 1.756, 25.09], [4.501, 6.975, 21.872], [0.493, 5.259, 23.503], [9.964, 3.394, 21.891], [1.273, 7.918, 21.688], [2.706, 3.874, 19.651], [3.216, 1.76, 23.701], [8.467, 8.758, 23.7], [8.464, 5.26, 23.699], [7.137, 9.25, 17.281], [4.323, 0.013, 21.914], [8.787, 8.511, 18.792], [9.815, 7.592, 21.626], [8.144, 3.51, 25.517], [5.743, 1.75, 23.507], [5.394, 8.731, 21.389], [0.493, 1.75, 23.505], [4.376, 3.439, 18.765], [4.642, 1.756, 20.031], [6.996, 1.757, 25.091], [5.71, 5.054, 21.4], [1.822, 8.619, 16.084], [1.266, 4.213, 20.91], [9.974, 1.769, 20.74], [6.101, 1.798, 21.393], [4.33, 3.51, 23.994], [2.896, 0.627, 20.447], [2.893, 7.008, 25.515], [5.744, 8.756, 23.507], [1.808, 9.439, 20.67], [9.582, 0.009, 23.988], [6.996, 5.258, 25.092], [3.216, 8.758, 23.7], [0.453, 3.51, 25.459], [4.331, 7.01, 23.99], [5.703, 0.01, 25.463], [0.452, 0.009, 25.461], [6.866, 10.228, 21.139], [8.49, 8.896, 20.87], [7.018, 7.594, 21.083], [9.581, 7.009, 23.988], [9.399, 7.489, 17.679], [10.147, 3.888, 14.052], [9.664, 5.346, 12.943], [1.079, 1.069, 17.809], [5.615, 0.849, 13.291], [6.573, 9.385, 15.288], [5.167, 6.341, 11.452], [2.661, 6.648, 15.56], [10.451, 3.696, 19.512], [2.661, 5.732, 12.45], [1.456, 3.881, 14.743], [7.798, 0.564, 17.609], [0.03, 0.803, 18.913], [3.904, 4.381, 14.402], [1.231, 8.729, 14.213], [2.582, 4.883, 15.86], [0.321, 7.867, 17.25], [7.538, 1.964, 18.257], [1.155, 10.421, 16.761], [7.903, 1.787, 19.772], [9.729, 4.724, 15.612], [4.212, 5.138, 12.796], [3.828, 4.126, 16.922], [4.577, 8.974, 18.172], [9.025, 2.629, 14.293], [1.378, 5.031, 17.174], [5.292, 9.752, 14.143], [0.749, 2.386, 17.117], [8.48, 2.952, 17.595], [2.496, 1.084, 18.466]]}, "structure_after_r2SCAN": {"cell_angstrom": [10.5, 10.5, 31.0], "elements": "O O O O Si O O Si O O O Si O O Si O O Si O O O O O O O O O O Si O Si O Si O O Si O Si O O O O Si O Si O O Si O O Si Si Si O O Si O O O O O Si Si O Si Si O Si Si Si O O O O O O O O O O O Hf Hf O Hf Hf O O O O O O O O O O O O O Hf O Hf O Hf O O O Hf O O O O Hf O O O O O Hf O Hf O Hf Hf Hf Hf Hf Hf Hf Hf O O O Hf Hf O O Hf O O O Hf O Hf P W O P O O O O O O O O O O O W O P O O O W O P O O W O O O", "tags": "101111010100111100110011010010011000100010010101010101110000000101001001112111112221212111222121222222121211122211112212112111112122122222221112111111111111111111111111111111", "positions_angstrom": [[1.294, 1.748, 10.283], [8.316, 8.392, 5.661], [5.607, 6.247, 13.88], [1.368, 0.198, 12.538], [0.586, 1.38, 11.723], [7.576, 4.68, 11.825], [6.318, 6.711, 5.483], [4.818, 3.477, 10.182], [1.421, 1.264, 5.737], [6.054, 0.469, 10.67], [6.534, 1.057, 6.162], [5.37, 5.598, 6.175], [3.801, 9.88, 10.336], [4.203, 4.807, 9.549], [9.029, 9.686, 11.473], [0.503, 2.734, 12.563], [9.181, 1.003, 5.803], [1.27, 0.757, 9.034], [7.781, 10.093, 12.462], [7.585, 2.161, 11.901], [0.269, 9.429, 5.938], [5.67, 9.144, 5.97], [10.106, 8.742, 12.21], [3.216, 7.452, 9.328], [2.613, 5.385, 7.778], [7.777, 7.13, 12.394], [7.86, 4.992, 8.339], [8.038, 2.604, 7.52], [6.169, 7.01, 12.573], [3.978, 0.631, 5.938], [2.709, 4.539, 6.394], [9.3, 6.084, 10.403], [2.629, 8.771, 10.145], [3.137, 3.019, 6.691], [5.168, 0.045, 8.235], [8.206, 8.943, 8.562], [1.392, 9.653, 9.512], [0.126, 0.5, 6.32], [1.202, 4.577, 5.801], [2.591, 0.856, 8.107], [4.607, 3.586, 11.796], [9.595, 8.329, 7.983], [6.825, 8.054, 6.244], [5.524, 8.549, 12.735], [2.78, 1.459, 6.606], [4.204, 2.048, 9.737], [8.992, 4.563, 5.999], [8.683, 5.859, 11.905], [10.44, 6.802, 6.009], [6.403, 3.345, 9.882], [10.389, 5.257, 6.482], [1.151, 9.075, 12.682], [3.793, 6.082, 8.618], [9.73, 0.619, 11.16], [9.077, 3.543, 10.041], [6.789, 0.801, 12.043], [3.939, 5.173, 5.506], [8.042, 10.459, 7.996], [7.034, 8.044, 7.873], [0.086, 0.824, 7.933], [4.993, 6.322, 7.575], [9.786, 8.22, 6.368], [7.77, 4.099, 6.989], [8.337, 9.01, 10.165], [9.235, 4.966, 9.208], [4.747, 0.513, 9.707], [6.305, 4.276, 6.331], [5.329, 0.082, 6.612], [7.675, 3.383, 10.867], [7.97, 1.132, 6.884], [10.423, 5.112, 8.116], [2.154, 8.33, 11.632], [5.471, 4.532, 19.483], [7.034, 3.107, 21.515], [5.801, 6.609, 25.485], [1.802, 5.807, 21.092], [5.433, 9.932, 17.498], [6.343, 2.122, 18.074], [9.529, 5.828, 18.158], [4.505, 8.923, 19.641], [8.564, 1.358, 23.723], [1.844, 8.355, 25.112], [4.43, -0.394, 24.012], [4.471, 3.235, 21.939], [9.678, 3.108, 24.012], [10.297, 3.874, 17.688], [5.842, 4.852, 23.529], [8.586, 7.541, 16.463], [5.962, 7.682, 18.023], [3.495, 8.29, 17.461], [8.243, 6.604, 25.538], [2.991, -0.394, 25.536], [3.315, 4.856, 23.724], [9.658, -0.329, 21.716], [0.55, 6.608, 25.484], [1.701, 1.563, 21.049], [5.801, 3.105, 25.487], [0.593, 8.354, 23.526], [2.992, 3.105, 25.539], [1.843, 4.855, 25.111], [8.242, -0.395, 25.536], [7.096, 8.354, 25.113], [3.903, 9.505, 14.916], [1.844, 1.353, 25.112], [4.666, 6.588, 21.884], [0.592, 4.856, 23.525], [10.112, 3.025, 21.906], [1.407, 7.582, 21.71], [2.858, 3.558, 19.627], [3.314, 1.357, 23.723], [8.566, 8.355, 23.722], [8.563, 4.857, 23.722], [7.325, 8.995, 17.204], [4.468, -0.35, 21.92], [8.955, 8.264, 18.709], [9.959, 7.288, 21.542], [8.242, 3.107, 25.539], [5.842, 1.348, 23.53], [5.548, 8.335, 21.405], [0.591, 1.347, 23.528], [4.51, 3.06, 18.728], [4.786, 1.403, 20.037], [7.094, 1.354, 25.114], [5.744, 4.619, 21.418], [1.994, 8.394, 16.061], [1.501, 3.845, 20.977], [10.154, 1.418, 20.783], [6.206, 1.34, 21.428], [4.429, 3.107, 24.016], [3.063, 0.276, 20.443], [2.992, 6.605, 25.537], [5.842, 8.353, 23.529], [1.984, 9.088, 20.683], [9.68, -0.394, 24.01], [7.094, 4.855, 25.114], [3.314, 8.356, 23.722], [0.551, 3.108, 25.481], [4.43, 6.608, 24.013], [5.802, -0.393, 25.485], [0.55, -0.394, 25.484], [7.012, 9.888, 21.164], [8.652, 8.584, 20.801], [7.182, 7.298, 21.006], [9.68, 6.606, 24.01], [9.565, 7.23, 17.612], [10.241, 3.842, 14.051], [9.786, 5.343, 12.98], [1.294, 0.827, 17.807], [5.682, 0.81, 13.31], [6.747, 9.261, 15.221], [5.3, 6.255, 11.471], [2.833, 6.446, 15.595], [10.659, 3.429, 19.556], [2.768, 5.712, 12.585], [1.605, 3.76, 14.736], [8.014, 0.295, 17.564], [0.267, 0.525, 18.916], [4.116, 4.248, 14.413], [1.373, 8.594, 14.196], [2.728, 4.669, 15.894], [0.483, 7.624, 17.182], [7.763, 1.674, 18.266], [1.359, 10.203, 16.739], [8.153, 1.448, 19.762], [9.928, 4.56, 15.667], [4.324, 5.099, 12.861], [3.939, 3.77, 16.895], [4.782, 8.698, 18.141], [9.019, 2.669, 14.194], [1.559, 4.828, 17.225], [5.43, 9.679, 14.128], [0.956, 2.158, 17.137], [8.691, 2.687, 17.611], [2.717, 0.84, 18.455]]}, "run_times": ["melt and quench of 2 cells with the learned potential PET-MAD, 64 runs (174 atoms): 2,220 to 6,675 s each on 4 vCPUs (AMD EPYC, Intel Xeon).", "r²SCAN relaxation, 128 runs (174 atoms): 137 to 687 s each on 16 vCPUs (AMD EPYC, Intel Xeon).", "HSE06 single point, 4 runs (174 atoms): 412 to 804 s each on 16 vCPUs (AMD EPYC, Intel Xeon)."]}